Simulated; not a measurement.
{"title": "Co-reactant's ligand exchange, on α-cristobalite SiO₂(101) with 4.9 single silanols per nm²: first BCl₃ binds at O–H and loses Cl as HCl; and in this step H₂O replaces the grafted group's Cl with OH, releasing HCl", "sort": "co-reactant's ligand exchange", "process": "Steps of this sort occur in a co-reactant's half-cycle of atomic layer deposition. These molecules and this surface are one of many combinations that were calculated for comparison, and need not be a working process.", "equation": "O–BCl₂* + H₂O → O–BCl(OH)* + HCl", "notation": "A star marks what is bound to the surface. The atoms before a grafted atom count the surface's hydrogens that its ligands have taken, and it may be bonded to more.", "surface": "α-cristobalite SiO₂(101) with 4.9 single silanols per nm², carrying the product of O–H* + BCl₃ → O–BCl₂* + HCl. Its B atom is bonded to one O of the face's own", "molecules": ["BCl₃, boron trichloride", "H₂O, water", "HCl, hydrogen chloride"], "series": [{"series": "on several surfaces: first BCl₃ binds at X–H and loses Cl as HCl; and in this step H₂O replaces the grafted group's Cl with OH, releasing HCl", "what_changes": "the surface", "here": "α-cristobalite SiO₂(101) with 4.9 single silanols per nm²"}, {"series": "on α-cristobalite SiO₂(101) with 4.9 single silanols per nm²: first MCl₃ binds at O–H and loses Cl as HCl; and in this step H₂O replaces the grafted group's Cl with OH, releasing HCl", "what_changes": "the central atom M", "here": "B"}, {"series": "on α-cristobalite SiO₂(101) with 4.9 single silanols per nm²: first BL₃ binds at O–H and loses L as HL; and in this step H₂O replaces the grafted group's L with OH, releasing HL", "what_changes": "the ligand L", "here": "Cl"}, {"series": "on α-cristobalite SiO₂(101) with 4.9 single silanols per nm²: first BCl₃ binds at O–H and loses Cl as HCl; and in this step HY replaces the grafted group's Cl with Y, releasing HCl", "what_changes": "the molecule HY", "here": "H₂O"}, {"series": "on α-cristobalite SiO₂(101) with 4.9 single silanols per nm²: first BCl₃ binds at O–H and loses Cl as HCl; and in this step H₂O replaces the grafted group's Cl with OH, releasing HCl, with or without a helper, whose own adsorption counts in energies from the gas", "what_changes": "the helping molecule", "here": "none"}, {"series": "on α-cristobalite SiO₂(101) with 4.9 single silanols per nm²: H₂O replaces one Cl of grafted BCl₃ after another", "what_changes": "the number of ligands already replaced", "here": 0}], "method": {"slab": "The slab was cut from the bulk crystal, with two sheets of tetrahedra. Its lowest layers are held at the bulk's places, and their cut bonds are capped with H. Its top was annealed with the learned potential PET-MAD-S 1.6, and r²SCAN+rVV10 then chose among several forms. The cell has r²SCAN+rVV10's own lattice constants. For this record DFT relaxed all but the 40 held atoms of the slab's 114 (BSi₃₂H₁₅O₆₄Cl₂), in a periodic cell of 12.86 by 12.86 Å at 99° (1.63 nm²) that is 22.5 Å high.", "dft": "Plane-wave PAW DFT in our DFT code, with a cutoff of 540 eV (around which the plane waves fade out), the Γ point alone, Gaussian smearing of 0.01 eV and a dipole correction. Each gas is one molecule in a box, at the same cutoff. Structures were converged on r²SCAN+rVV10's own forces, to 0.03 eV/Å unless a doubt says otherwise, by our optimiser, in which a learned potential only chooses the next point. Each energy is then a single point with a search for lower electronic states, magnetic ones included. The values in HSE06-D3(BJ), rev-vdW-DF2, RPBE and ωB97M-V are such single points on r²SCAN+rVV10's structures, and not those methods' own minima or saddles. RPBE has no dispersion term, so can put a state that dispersion binds, as it does a large adsorbed molecule, far too high.", "search": "Paths were searched with the potential PET-MAD (PET-MAD-S 1.6, learned from r²SCAN without spin), with D3(BJ) added. From 6 choices of reacting atoms it relaxed 197 poses with the bonds half made, tried to climb from 32 of them to saddles, and drove the bonds from 20 other starts, and found 41 paths, repeats included. The choices were of these sorts: at the grafted B, with the molecule's hydrogen going straight to the Cl; at the grafted B, with the molecule's proton passed on by an OH bonded to one Si. A second learned potential made 154 further searches for saddles and relaxed 200 poses of the adsorbed gas. 5 of the lowest paths were then tried in DFT. The record gives one that runs downhill from the gas if there is one, and otherwise the lowest, preferring those without side reactions. Each saddle has a negative curvature in DFT, and was followed down on both sides. A lower path, or another reaction altogether, may exist. Any barrier between the gas and the path's start wasn't searched for in DFT.", "clusters": "A value “on a cluster” is the slab's in ωB97M-V, plus the named method's less ωB97M-V's on H7BCl2O3Si, which is cut from each structure around the reacting atoms, with H on its 4 cut bonds. A gas is its own cluster. Those runs are our DFT code's, all-electron and scalar-relativistic, with the functionals in x2c-TZVPPall with added diffuse functions, and with no counterpoise correction. CCSD(T) is on restricted Hartree–Fock orbitals, with a frozen core and frozen natural orbitals, in x2c-TZVPPall, and MP2 adds the step to x2c-QZVPPall with diffuse functions, without extrapolating. Whatever the cluster leaves out, such as most of a molecule's binding by dispersion, stays the hybrid's. As a test of the cut, the change from r²SCAN+rVV10 to ωB97M-V in the barrier differs by 0.01 eV between cluster and slab, or 2% of that value.", "zero_point_terms": "They are harmonic, from the vibrations of 10 atoms at and around the reacting bonds, with all the others held. Each is for r²SCAN+rVV10's own states, and needn't suit a method whose value is between others.", "warnings": "The optimiser's points go through the program's interface for dynamics, which can warn of a trajectory's energy whenever the search jumps to an unrelated structure. A real change of electronic state at a given structure shows against its single point, and is then listed as a doubt."}, "known_errors": ["This sort of step missed our check against measurements. Against 4 measured apparent activation energies, of silanes with silica's OH and of water with Al–CH₃, with zero-point terms added, r²SCAN+rVV10 was off by 0.27 eV on average (31% of their mean size), and too low in 2. On the same structures the error was 0.26 eV (30%) in HSE06-D3(BJ), 0.28 eV (33%) in rev-vdW-DF2, 0.48 eV (56%) in RPBE. Of 5 differences over 0.3 eV between those cases, r²SCAN+rVV10 had the right sign in 3, and was off by 0.45 eV (55%) on average. One reference was measured in supercritical CO₂, and one is our slope through two measured rates. No barrier of a metal precursor, or on a nitride, was checked. As a rough test of energies, one molecule's ligand exchanges in r²SCAN+rVV10 released this share of a whole cycle's measured heat, which includes the film's condensation: 72% for Al₂O₃.", "In 97 random steps of this kind, searched with one potential, a second search with twice the tries found a path more than 0.1 eV lower, or one with no barrier, in 16, where barriers averaged 0.9 eV. Three slower ones hadn't ended, and neither search can find a mechanism that wasn't among its routes.", "On our structures, mostly of non-metals, VASP's single points repeated 133 of r²SCAN+rVV10's barriers to 0.008 eV on average (1% of their mean size), and 159 reaction energies to 0.012 eV (1%). A finer k-mesh moved such values by under 0.01 eV on average (under 1%), and by 0.17 eV at most.", "Energies are electronic ones, extrapolated to no smearing, with no zero-point, thermal or entropy terms and no spin–orbit coupling. They hold for this slab and coverage, and the slab's size wasn't varied for this case."], "reacting_bonds": {"site_and_mechanism": "at the grafted B, with the molecule's proton passed on by an OH bonded to one Si", "bonds_to_form": ["B112–O115", "H116–O104", "H108–Cl113"], "bonds_to_break": ["O115–H116", "O104–H108"], "bonds_free_to_break_or_stay": ["B112–Cl113"]}, "outcome": "One saddle was found on the path. The path's largest rise is from the adsorbed complex to the products apart.", "values": [{"quantity": "barrier", "definition": "The energy of the saddle less that of the adsorbed complex. The path itself starts 0.10 eV above the latter, and no barrier between those two was calculated.", "eV": {"r²SCAN+rVV10": 0.4, "CCSD(T) on a cluster": 0.62, "HSE06-D3(BJ)": 0.48, "rev-vdW-DF2": 0.37, "RPBE": 0.44, "ωB97M-V": 0.57}, "agreement": "The slab's 4 methods with dispersion span 0.20 eV, or 50% of r²SCAN+rVV10's value.", "zero_point_term_to_add_eV": {"r²SCAN+rVV10": -0.1}}, {"quantity": "saddle's energy from the gas", "definition": "The energy of the saddle less that of the reactants apart. It's negative where the saddle lies below the gas's level.", "eV": {"r²SCAN+rVV10": -0.56, "CCSD(T) on a cluster": -0.27, "HSE06-D3(BJ)": -0.46, "rev-vdW-DF2": -0.48, "RPBE": 0.04, "ωB97M-V": -0.34}, "agreement": "The slab's 4 methods with dispersion agree on the sign, and span 0.22 eV, or 39% of r²SCAN+rVV10's value. RPBE, without dispersion, has the opposite sign to r²SCAN+rVV10.", "zero_point_term_to_add_eV": {"r²SCAN+rVV10": 0.05}}, {"quantity": "reverse barrier", "definition": "The energy of the saddle less that of the path's end.", "eV": {"r²SCAN+rVV10": 0.37, "CCSD(T) on a cluster": 0.57, "HSE06-D3(BJ)": 0.43, "rev-vdW-DF2": 0.39, "RPBE": 0.7, "ωB97M-V": 0.51}, "agreement": "The slab's 4 methods with dispersion span 0.14 eV, or 38% of r²SCAN+rVV10's value.", "zero_point_term_to_add_eV": {"r²SCAN+rVV10": -0.01}}, {"quantity": "largest rise", "definition": "Each method's own largest rise from one state to a later one, between the reactants and the products, among the states that it calculated. In r²SCAN+rVV10 it's from the adsorbed complex to the products apart.", "eV": {"r²SCAN+rVV10": 0.46, "CCSD(T) on a cluster": 0.62, "HSE06-D3(BJ)": 0.49, "rev-vdW-DF2": 0.4, "RPBE": 0.44, "ωB97M-V": 0.57}, "agreement": "The slab's 4 methods with dispersion span 0.17 eV, or 37% of r²SCAN+rVV10's value.", "zero_point_term_to_add_eV": {"r²SCAN+rVV10": -0.16}}, {"quantity": "adsorption energy", "definition": "The energy of the adsorbed complex less that of the reactants apart. It's negative where the gas binds. In that state B112–O115 formed already, though none of the step's bonds has parted. Only places near the reacting sites were searched.", "eV": {"r²SCAN+rVV10": -0.96, "CCSD(T) on a cluster": -0.89, "HSE06-D3(BJ)": -0.94, "rev-vdW-DF2": -0.85, "RPBE": -0.4, "ωB97M-V": -0.91}, "agreement": "The slab's 4 methods with dispersion agree on the sign, and span 0.11 eV, or 11% of r²SCAN+rVV10's value. RPBE, without dispersion, has the same sign as r²SCAN+rVV10.", "zero_point_term_to_add_eV": {"r²SCAN+rVV10": 0.14}}, {"quantity": "reaction energy", "definition": "The energy of the products apart less that of the reactants apart. It's negative where the step releases energy. The surface after was relaxed from this path's end, and may not be in its lowest form.", "eV": {"r²SCAN+rVV10": -0.5, "CCSD(T) on a cluster": -0.51, "HSE06-D3(BJ)": -0.45, "rev-vdW-DF2": -0.47, "RPBE": -0.48, "ωB97M-V": -0.51}, "agreement": "The slab's 4 methods with dispersion agree on the sign, and span 0.06 eV, or 12% of r²SCAN+rVV10's value. RPBE, without dispersion, has the same sign as r²SCAN+rVV10.", "zero_point_term_to_add_eV": {"r²SCAN+rVV10": -0.01}}, {"quantity": "reaction energy to the lowest product found", "definition": "The same equation's energy, to the lowest product of a separate search over sites and conformers, which a learned potential proposed and DFT relaxed. No path to that product was calculated. This case's series take this value. Its route or site, before it relaxed: at the grafted B, with the molecule's proton passed on by an OH bonded to one Si. In it O105 is bonded to H116 and Si82; B112 is bonded to O98, O115 and Cl114; O115 is bonded to H117 and B112; H116 is bonded to O105.", "eV": {"r²SCAN+rVV10": -0.66, "HSE06-D3(BJ)": -0.62, "rev-vdW-DF2": -0.61, "RPBE": -0.53, "ωB97M-V": -0.66}, "agreement": "The slab's 4 methods with dispersion agree on the sign, and span 0.05 eV, or 8% of r²SCAN+rVV10's value. RPBE, without dispersion, has the same sign as r²SCAN+rVV10."}, {"quantity": "reaction energy before anything leaves", "definition": "The energy of the path's end less that of the reactants apart.", "eV": {"r²SCAN+rVV10": -0.93, "CCSD(T) on a cluster": -0.84, "HSE06-D3(BJ)": -0.89, "rev-vdW-DF2": -0.87, "RPBE": -0.66, "ωB97M-V": -0.85}, "agreement": "The slab's 4 methods with dispersion agree on the sign, and span 0.08 eV, or 9% of r²SCAN+rVV10's value. RPBE, without dispersion, has the same sign as r²SCAN+rVV10.", "zero_point_term_to_add_eV": {"r²SCAN+rVV10": 0.06}}, {"quantity": "desorption energy of what leaves", "definition": "The energy of the products apart less that of the path's end. It includes the surface's relaxation afterwards, and no barrier to it was searched for.", "eV": {"r²SCAN+rVV10": 0.42, "CCSD(T) on a cluster": 0.33, "HSE06-D3(BJ)": 0.44, "rev-vdW-DF2": 0.4, "RPBE": 0.18, "ωB97M-V": 0.34}, "agreement": "The slab's 4 methods with dispersion agree on the sign, and span 0.10 eV, or 24% of r²SCAN+rVV10's value. RPBE, without dispersion, has the same sign as r²SCAN+rVV10.", "zero_point_term_to_add_eV": {"r²SCAN+rVV10": -0.07}}], "rate_constants": {"about": "log₁₀ of rates in s⁻¹ over one saddle at one site, by harmonic transition-state theory. Each takes its method's energies, and r²SCAN+rVV10's quantum vibrations of the atoms that the zero-point terms cover, with those under 50 cm⁻¹ raised to that. The spread is that of the methods with dispersion. It isn't the whole error, since tunnelling, other paths, anharmonic motion and the other atoms' entropy are left out. None is given where a barrier is too low for the theory, or from a molecule that the method binds by under 3kT. They haven't been checked against measurements, and aren't rates of growth or etching.", "tables": [{"of": "From the gas over the saddle. It's for a free site and an ideal gas at 1 Torr, and holds while adsorbed molecules mostly desorb again. None is given where they would mostly fill the site.", "rates": [{"celsius": 100, "log10_per_second": {"r²SCAN+rVV10": null, "CCSD(T) on a cluster": 4.4, "HSE06-D3(BJ)": null, "rev-vdW-DF2": null, "RPBE": 0.2, "ωB97M-V": null}}, {"celsius": 200, "log10_per_second": {"r²SCAN+rVV10": null, "CCSD(T) on a cluster": 3.5, "HSE06-D3(BJ)": null, "rev-vdW-DF2": null, "RPBE": 0.2, "ωB97M-V": 4.3}}, {"celsius": 300, "log10_per_second": {"r²SCAN+rVV10": null, "CCSD(T) on a cluster": 3.0, "HSE06-D3(BJ)": 4.7, "rev-vdW-DF2": 4.8, "RPBE": 0.2, "ωB97M-V": 3.6}}, {"celsius": 400, "log10_per_second": {"r²SCAN+rVV10": 4.7, "CCSD(T) on a cluster": 2.6, "HSE06-D3(BJ)": 4.0, "rev-vdW-DF2": 4.2, "RPBE": 0.3, "ωB97M-V": 3.1}, "spread_in_decades": 2.1}]}, {"of": "From the adsorbed complex over the saddle. The molecule can desorb instead, so this doesn't rank gases by how readily they react.", "rates": [{"celsius": 100, "log10_per_second": {"r²SCAN+rVV10": 8.2, "CCSD(T) on a cluster": 5.3, "HSE06-D3(BJ)": 7.2, "rev-vdW-DF2": 8.6, "RPBE": 7.7, "ωB97M-V": 6.0}, "spread_in_decades": 3.3}, {"celsius": 200, "log10_per_second": {"r²SCAN+rVV10": 9.1, "CCSD(T) on a cluster": 6.8, "HSE06-D3(BJ)": 8.3, "rev-vdW-DF2": 9.4, "RPBE": 8.6, "ωB97M-V": 7.3}, "spread_in_decades": 2.6}, {"celsius": 300, "log10_per_second": {"r²SCAN+rVV10": 9.6, "CCSD(T) on a cluster": 7.7, "HSE06-D3(BJ)": 9.0, "rev-vdW-DF2": 9.9, "RPBE": 9.3, "ωB97M-V": 8.2}, "spread_in_decades": 2.2}, {"celsius": 400, "log10_per_second": {"r²SCAN+rVV10": 10.0, "CCSD(T) on a cluster": 8.4, "HSE06-D3(BJ)": 9.5, "rev-vdW-DF2": 10.2, "RPBE": 9.7, "ωB97M-V": 8.8}, "spread_in_decades": 1.8}]}, {"of": "Backwards from the path's end over the saddle. The molecule can desorb instead, so this doesn't rank gases by how readily they react.", "rates": [{"celsius": 100, "log10_per_second": {"r²SCAN+rVV10": 6.6, "CCSD(T) on a cluster": 3.9, "HSE06-D3(BJ)": 5.8, "rev-vdW-DF2": 6.3, "RPBE": 2.2, "ωB97M-V": 4.7}, "spread_in_decades": 2.7}, {"celsius": 200, "log10_per_second": {"r²SCAN+rVV10": 7.5, "CCSD(T) on a cluster": 5.4, "HSE06-D3(BJ)": 6.9, "rev-vdW-DF2": 7.3, "RPBE": null, "ωB97M-V": 6.1}, "spread_in_decades": 2.1}, {"celsius": 300, "log10_per_second": {"r²SCAN+rVV10": 8.1, "CCSD(T) on a cluster": 6.4, "HSE06-D3(BJ)": 7.6, "rev-vdW-DF2": 7.9, "RPBE": null, "ωB97M-V": 6.9}, "spread_in_decades": 1.7}, {"celsius": 400, "log10_per_second": {"r²SCAN+rVV10": 8.5, "CCSD(T) on a cluster": 7.0, "HSE06-D3(BJ)": 8.1, "rev-vdW-DF2": 8.4, "RPBE": null, "ωB97M-V": 7.5}, "spread_in_decades": 1.5}]}]}, "states": {"about": "All of these are r²SCAN+rVV10's, unless a key names another method. An atom's number is its place in the cell, and a bonded neighbour is any atom within about 1.3 times the sum of the covalent radii, which at a saddle can be a mere contact. Energies count from the surface before the step, with any arriving gas far away. An imaginary wavenumber is from DFT's curvature along a direction that the optimiser's model gave, so its size is a lower limit. Stiff vibrations are the harmonic ones above 1300 cm⁻¹, of the atoms around the reacting bonds alone. A slab's gap and edges are those of the whole thin slab at its k-points, surface states and underside included, so they aren't the material's own. Where a molecule has no bound empty level, its LUMO is a state of its box. The dipole is the whole cell's, and is positive where its positive end is on top.", "in_order": [{"state": "the surface before the step", "is": "a minimum", "lengths_Å": {"H108–Cl113": 3.95, "O104–H108": 0.96, "B112–Cl113": 1.77}, "stiff_vibrations_per_cm": [1387, 3787], "bonded_neighbours_Å": {"O104": "H108 0.96, Si81 1.62", "H108": "O104 0.96", "B112": "O98 1.33, Cl114 1.75, Cl113 1.77", "Cl113": "B112 1.77"}, "bader_charges_e": {"O104": -1.45, "H108": 0.63, "B112": 2.25, "Cl113": -0.71}, "gap_eV": {"r²SCAN+rVV10": 6.59, "HSE06-D3(BJ)": 7.49}, "band_edges_from_the_vacuum_eV": {"r²SCAN+rVV10": {"highest_filled": -8.23, "lowest_empty": -1.64}, "HSE06-D3(BJ)": {"highest_filled": -8.93, "lowest_empty": -1.44}}, "dipole_e_Å": -0.19}, {"state": "the arriving gas", "is": "a molecule of H₂O", "lengths_Å": {"O115–H116": 0.96}, "stiff_vibrations_per_cm": [1642, 3811, 3913], "bonded_neighbours_Å": {"O115": "H116 0.96, H117 0.96", "H116": "O115 0.96"}, "bader_charges_e": {"O115": -1.13, "H116": 0.57}, "homo_lumo_gap_eV": {"r²SCAN+rVV10": 7.22, "HSE06-D3(BJ)": 7.97}}, {"state": "the adsorbed complex", "is": "a minimum off the path, the lowest that was found with the gas whole, which may lie at another site", "energy_eV": -0.96, "lengths_Å": {"O115–H116": 1.01, "O115–B112": 1.58, "H116–O104": 1.56}, "stiff_vibrations_per_cm": [1663, 2930, 3639, 3838], "bonded_neighbours_Å": {"O104": "H108 0.96, Si81 1.65", "B112": "O98 1.40, O115 1.58, Cl114 1.83, Cl113 1.87", "O115": "H117 0.97, H116 1.01, B112 1.58", "H116": "O115 1.01"}, "bader_charges_e": {"O104": -1.42, "B112": 2.28, "O115": -1.33, "H116": 0.67, "sum over the atoms from the gas": -0.01}, "gap_eV": {"r²SCAN+rVV10": 5.65, "HSE06-D3(BJ)": 6.49}, "dipole_e_Å": -0.3}, {"state": "the path's start", "is": "a minimum", "energy_eV": -0.86, "lengths_Å": {"B112–O115": 1.56, "H116–O104": 1.56, "H108–Cl113": 2.45, "O115–H116": 1.02, "O104–H108": 0.97, "B112–Cl113": 1.91}}, {"state": "the saddle", "is": "a saddle", "energy_eV": -0.56, "lengths_Å": {"B112–O115": 1.42, "H116–O104": 1.07, "H108–Cl113": 1.77, "O115–H116": 1.41, "O104–H108": 1.07, "B112–Cl113": 2.35}, "angles_deg": {"H116–O115–B112": 114, "Cl113–B112–O115": 99, "O115–H116–O104": 158, "H108–O104–H116": 94, "O104–H108–Cl113": 157, "B112–Cl113–H108": 84}, "imaginary_wavenumber_per_cm": 222, "stiff_vibrations_per_cm": [1318, 1579, 1887, 2333, 3819], "bonded_neighbours_Å": {"O104": "H116 1.07, H108 1.07, Si81 1.69", "H108": "O104 1.07", "B112": "O98 1.37, O115 1.42, Cl114 1.79", "Cl113": "none", "O115": "H117 0.96, B112 1.42", "H116": "O104 1.07"}, "bader_charges_e": {"O104": -1.42, "H108": 0.61, "B112": 2.3, "Cl113": -0.64, "O115": -1.39, "H116": 0.67}, "gap_eV": {"r²SCAN+rVV10": 5.9, "HSE06-D3(BJ)": 6.73}, "dipole_e_Å": -0.38}, {"state": "the path's end", "is": "a minimum", "energy_eV": -0.93, "lengths_Å": {"B112–O115": 1.36, "H116–O104": 0.97, "H108–Cl113": 1.33, "O115–H116": 1.92, "O104–H108": 1.68, "B112–Cl113": 3.51}, "stiff_vibrations_per_cm": [1444, 2286, 3599, 3834], "bonded_neighbours_Å": {"O104": "H116 0.97, Si81 1.64", "H108": "Cl113 1.33", "B112": "O98 1.35, O115 1.36, Cl114 1.77", "Cl113": "H108 1.33", "O115": "H117 0.96, B112 1.36", "H116": "O104 0.97"}, "bader_charges_e": {"O104": -1.45, "H108": 0.41, "B112": 2.35, "Cl113": -0.44, "O115": -1.4, "H116": 0.65}, "gap_eV": {"r²SCAN+rVV10": 6.72, "HSE06-D3(BJ)": 7.61}, "dipole_e_Å": -0.08}, {"state": "the surface after the step", "is": "a minimum", "lengths_Å": {"B112–O115": 1.35, "H116–O104": 0.96, "O115–H116": 2.89}, "stiff_vibrations_per_cm": [1475, 3765, 3857], "bonded_neighbours_Å": {"O104": "H116 0.96, Si81 1.62", "B112": "O98 1.35, O115 1.35, Cl114 1.79", "O115": "H117 0.96, B112 1.35", "H116": "O104 0.96"}, "bader_charges_e": {"O104": -1.45, "B112": 2.35, "O115": -1.4, "H116": 0.63}, "gap_eV": {"r²SCAN+rVV10": 6.72, "HSE06-D3(BJ)": 7.78}, "band_edges_from_the_vacuum_eV": {"r²SCAN+rVV10": {"highest_filled": -8.12, "lowest_empty": -1.4}, "HSE06-D3(BJ)": {"highest_filled": -9.01, "lowest_empty": -1.23}}, "dipole_e_Å": 0.05}, {"state": "the leaving gas", "is": "a molecule of HCl", "lengths_Å": {"H108–Cl113": 1.28}, "stiff_vibrations_per_cm": [2969], "bonded_neighbours_Å": {"H108": "Cl113 1.28", "Cl113": "H108 1.28"}, "bader_charges_e": {"H108": 0.29, "Cl113": -0.29}, "homo_lumo_gap_eV": {"r²SCAN+rVV10": 7.77, "HSE06-D3(BJ)": 8.29}}]}, "structures": {"about": "Positions in Å of the reacting groups and the atoms that hold them, with the vacuum along +z. The slab is periodic in its plane, so two bonded atoms may be printed a cell apart. The minima and saddles are r²SCAN+rVV10's.", "the path's start": "Si81 5.08 12.34 12.74; O98 1.39 11.28 13.78; O104 4.91 11.65 14.23; H108 4.59 12.25 14.93; B112 1.82 10.87 15.03; Cl113 2.40 12.40 16.01; Cl114 0.67 9.84 16.02; O115 3.08 9.98 14.83; H116 3.92 10.49 14.55; H117 3.27 9.32 15.51", "the saddle": "Si81 5.09 12.37 12.71; O98 1.36 11.20 13.84; O104 4.84 11.75 14.26; H108 4.22 12.37 14.88; B112 1.95 10.77 15.01; Cl113 2.78 12.82 15.79; Cl114 0.91 10.22 16.36; O115 3.17 10.07 14.85; H116 4.25 10.87 14.40; H117 3.40 9.49 15.58", "the path's end": "Si81 5.09 12.31 12.77; O98 1.23 11.18 13.85; O104 4.94 11.72 14.29; H108 4.17 12.83 15.28; B112 1.58 10.82 15.09; Cl113 3.44 13.64 16.04; Cl114 0.47 11.09 16.44; O115 2.79 10.23 15.31; H116 4.34 10.97 14.44; H117 2.95 10.01 16.23"}, "run_times": ["search for the lowest product with the learned potential PET-MAD and D3(BJ), 2 runs (116 to 117 atoms): 556 to 731 s each on 16 vCPUs (AMD EPYC).", "first guesses at the step's saddles with the learned potential PET-MAD and D3(BJ), 2 runs (116 to 117 atoms): 311 to 481 s each on 16 vCPUs (AMD EPYC).", "relaxations with a learned potential, and not DFT, 3 runs (114 to 117 atoms): 35 to 64 s each on one shared H100.", "checks of the proposed structures with the learned potential PET-MAD and D3(BJ), 3 runs (116 to 117 atoms): 27 to 325 s each on 8 vCPUs (Intel Xeon).", "r²SCAN+rVV10 relaxation in our DFT code, with the learned potential PET-MAD choosing the steps, 16 runs (112 to 117 atoms): 25 to 100 s each on 16 vCPUs (AMD EPYC).", "r²SCAN+rVV10 single point in our DFT code, with a search for lower electronic states, 19 runs (112 to 117 atoms): 36 to 81 s each on 16 vCPUs (AMD EPYC, Intel Xeon).", "r²SCAN+rVV10 relaxation of a molecule in our DFT code, with the learned potential PET-MAD choosing the steps, 3 runs (2 to 4 atoms): 12 to 21 s each on 8 vCPUs (AMD EPYC).", "r²SCAN+rVV10 single point of a molecule in our DFT code, with a search for lower electronic states, 3 runs (2 to 4 atoms): 15 to 21 s each on 8 vCPUs (AMD EPYC).", "search for the step's paths with the learned potential PET-MAD and D3(BJ) (117 atoms): 4,692 s on 16 vCPUs (AMD EPYC).", "searches for saddles and their ends with a learned potential, and not DFT, 3 runs (117 atoms): 28 to 222 s each on one shared H100.", "turning groups about their bonds, with no energies: 2 s on 4 vCPUs (AMD EPYC).", "r²SCAN+rVV10 search for saddles and their ends in our DFT code, with the learned potential PET-MAD choosing the steps (117 atoms): 590 s on 16 vCPUs (AMD EPYC).", "rev-vdW-DF2 single point in our DFT code, with a search for lower electronic states, 2 runs (114 to 115 atoms): 41 to 45 s each on 16 vCPUs (AMD EPYC).", "RPBE single point in our DFT code, with a search for lower electronic states, 2 runs (114 to 115 atoms): 34 to 39 s each on 16 vCPUs (AMD EPYC).", "HSE06-D3(BJ) single point in our DFT code, with a search for lower electronic states, 2 runs (114 to 115 atoms): 15 to 16 s each on one H200.", "ωB97M-V single point in our DFT code, with a search for lower electronic states, 2 runs (114 to 115 atoms): 26 to 30 s each on one H200.", "rev-vdW-DF2 single point of a molecule in our DFT code, with a search for lower electronic states, 2 runs (2 to 3 atoms): 11 to 18 s each on 8 vCPUs (AMD EPYC).", "RPBE single point of a molecule in our DFT code, with a search for lower electronic states, 2 runs (2 to 3 atoms): 6 to 10 s each on 8 vCPUs (AMD EPYC).", "HSE06-D3(BJ) single point of a molecule in our DFT code, with a search for lower electronic states, 2 runs (2 to 3 atoms): 12 to 17 s each on 8 vCPUs (AMD EPYC).", "ωB97M-V single point of a molecule in our DFT code, with a search for lower electronic states, 2 runs (2 to 3 atoms): 34 to 47 s each on 8 vCPUs (AMD EPYC).", "rev-vdW-DF2 single points on 4 structures in our DFT code, with a search for lower electronic states (117 atoms): 143 s on 16 vCPUs (AMD EPYC).", "RPBE single points on 4 structures in our DFT code, with a search for lower electronic states (117 atoms): 136 s on 16 vCPUs (AMD EPYC).", "HSE06-D3(BJ) single points on 4 structures in our DFT code, with a search for lower electronic states (117 atoms): 57 s on one H200.", "ωB97M-V single points on 4 structures in our DFT code, with a search for lower electronic states (117 atoms): 114 s on one H200.", "r²SCAN+rVV10 force constants by finite differences in our DFT code, 5 runs (114 to 117 atoms): 363 to 553 s each on 16 vCPUs (AMD EPYC).", "r²SCAN+rVV10 force constants by finite differences in our DFT code, 2 runs (2 to 3 atoms): 33 to 35 s each on 8 vCPUs (AMD EPYC).", "single points of a molecule or a capped cluster in HSE06-D3(BJ), ωB97M-V, r²SCAN+rVV10, in a triple-zeta basis, in our DFT code, 7 runs (2 to 14 atoms): 4 to 16 s each on 8 vCPUs (AMD EPYC).", "CCSD(T) of a molecule or a capped cluster in a triple-zeta basis, with MP2 in a quadruple-zeta one, in our DFT code, 5 runs (11 to 14 atoms): 29 to 45 s each on 16 vCPUs (AMD EPYC).", "CCSD(T) of a molecule or a capped cluster in a triple-zeta basis, with MP2 in a quadruple-zeta one, in our DFT code, 2 runs (2 to 3 atoms): 4 to 5 s each on 8 vCPUs (AMD EPYC)."]}